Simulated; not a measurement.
{"formula": "Ca2In8Bi", "space_group": "P4/mmm", "property": "electric field gradients and quadrupole couplings", "method": {"name": "r²SCAN", "program": "dft", "known_error": "In our tests on 74 crystals, 83 quadrupole couplings of various elements lay typically 10% from the measured ones, and within 25% four times in five, though small ones can be far off."}, "notes": ["The gradients are for atoms at rest. Vzz is the tensor's principal value of largest size. A coupling is the size of eQVzz/h, for the isotope's tabulated quadrupole moment Q (Stone, IAEA, INDC(NDS)-0833, 2021, and for Bi arXiv:2503.19488). A site's number counts its element's sites in the structure's order. The gradients are calculated with harder PAW data than usual, which can change the gradients at elements other than Bi by about a tenth.", "Spin–orbit coupling is left out, which can move the gradients at and beside In and Bi. In our tests it moved some heavy elements' by next to nothing, and Bi's in Bi₂Se₃ by over half."], "caution": "Some of these results are doubtful; see the notes after them.", "values": {"sites": {"Ca": {"Vzz_1e21_V_per_m2": 0.5, "asymmetry": 0.0, "isotope": "43Ca", "quadrupole_coupling_size_MHz": 0.496, "highest_NQR_line_MHz": 0.106}, "In1": {"Vzz_1e21_V_per_m2": 7.42, "asymmetry": 0.09, "isotope": "115In", "quadrupole_coupling_size_MHz": 139, "highest_NQR_line_MHz": 23.1}, "In2": {"Vzz_1e21_V_per_m2": 9.31, "asymmetry": 0.0, "isotope": "115In", "quadrupole_coupling_size_MHz": 174, "highest_NQR_line_MHz": 29.0}, "In3": {"Vzz_1e21_V_per_m2": -4.57, "asymmetry": 0.75, "isotope": "115In", "quadrupole_coupling_size_MHz": 85.2, "highest_NQR_line_MHz": 13.5}, "Bi": {"Vzz_1e21_V_per_m2": 34.6, "asymmetry": 0.0, "Vzz_axis": "along c", "isotope": "209Bi", "quadrupole_coupling_size_MHz": 353, "highest_NQR_line_MHz": 58.8}}}, "structure": {"cell": {"a": 4.664, "c": 13.99}, "sites": [["Ca", "2g", 0, 0, 0.3324], ["In", "2e", 0, 0.5, 0.5], ["In", "2h", 0.5, 0.5, 0.3304], ["In", "4i", 0, 0.5, 0.1631], ["Bi", "1a", 0, 0, 0]], "relaxed_in": "r²SCAN", "starting_structure": "a calculated one from the Alexandria database"}, "ground_state": {"method": "r²SCAN", "program": "dft", "energy_above_hull_meV_per_atom": 91, "magnetic_order": "none"}, "notes_on_the_results": {"notes": ["At Bi, a coarser mesh of k-points changes the gradient by 5%.", "By Löwdin's projections, Bi's p orbital along the axis of Vzz holds 0.89 electrons, and the two across it 1.06 each on average. These counts move charge from anions to cations, so they compare only between sites with like neighbours, and to about 0.03 electron. In our tests an imbalance of under 0.2 electron followed the gradient poorly.", "At Ca, In1, In2 and In3, a coarser mesh of k-points may change the gradient by up to a quarter, or by 0.04 × 10²¹ V/m² where it is small."]}, "run_times": {"this_property": ["r²SCAN single point with electric field gradients (11 atoms, 588 k-points, 800 eV cutoff): 39 s on 16 vCPUs (AMD EPYC).", "r²SCAN single point with electric field gradients (11 atoms, 288 k-points, 800 eV cutoff): 89 s on 4 vCPUs (Intel Xeon).", "r²SCAN single point (11 atoms, 288 k-points): 69 s on 4 vCPUs (Intel Xeon).", "Together these used 21 vCPU-minutes."]}}